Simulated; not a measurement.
{"what": "The least recoil energy that knocks N off a surface, as in sputtering and in the ion step of plasma atomic layer etching", "surface": "bare AlN(10-10)", "kick": "It's given to the N atom, 25° from the outward normal, towards one azimuth that was drawn at random from those with no atom straight ahead.", "series": "Other records change the material, its ending, the modifier, its coverage, the kicked atoms or the angle.", "method": "Born–Oppenheimer molecular dynamics in plane-wave PAW DFT, with r²SCAN in VASP, a cutoff of 400 eV and no dipole correction. It has Γ alone, Gaussian smearing of 0.08 eV, whose free energy it follows, and the PAW files Al and N.", "search": "The kicked atoms are given one common velocity, and the rest start still, at 0 K. Velocity Verlet moves them on VASP's forces, with no thermostat and a time step that keeps each move under about 0.1 Å. As bonds stretch, the electrons are solved again from spin-polarised starts, and a lower state is taken. A trial near the threshold then goes back to about where that state became the lower. The energy that it still gains is added to the outward motion of the kicked atoms and their ligands. A trial ends once the leading atom has turned back, or has come clear, with whatever it carries, by 2.5 Å more than the covalent radii's sum and at least 4 Å, or by 0.8 Å less once it's over the whole slab and pulled by under 0.2 eV/Å. One that does neither in 1.6 ps or 700 steps, or that nears the slab's next image, counts as not leaving. One that is clear counts as leaving if it has energy to spare. That is its kinetic energy along the normal, less the binding that remains and the numerical drift of the total energy, of which a hot molecule, or one with atoms that weren't kicked, is charged only its rise's share. The binding comes from the slab and the fragment calculated apart, each neutral and as it stands. Kicks are tried until one that takes it off and one that doesn't lie within 6%. That assumes that a stronger kick never does less, which can fail where the atom runs into others or can take them with it. Where that seemed likely, a weaker kick was tried too.", "limits": "This is one site and one direction, and counts only the first flight. What leaves is taken to be neutral, and the electrons stay in their lowest state that was found. Their total spin is free to change, which a real flight may be too quick for, and would then cost more. There are no vibrations, which would spread the threshold, and no spin–orbit coupling, which would lower it for a heavy open-shell atom. It isn't the ion energy at which sputtering begins, since an ion passes on only part of its energy, and that has to be turned outwards.", "check_against_measurements": "Three thresholds in r²SCAN were checked against electron-beam damage. A threshold's largest part is the energy to free an atom, which was checked by 24 elements' cohesive energies, without zero-point or spin–orbit terms. In r²SCAN those are a mean of 0.36 eV (6%) off, and the differences between elements 0.51 eV (25%), of which 94% have the right sign. The three thresholds meet the marks that were set beforehand, and those differences miss theirs, of 20%. Neither check has a surface of this sort, so it's unchecked.", "slab": "Al₄₈N₄₈, over 93 Å². The slab was cut from the bulk crystal, with 4 bilayers and a bare, relaxed back. The lowest 2 are held. Its lattice is r²SCAN+rVV10's, from our DFT code. Its free atoms were relaxed in r²SCAN in VASP, to a largest force of 0.03 eV/Å.", "threshold_in_r²SCAN": {"eV": 10.0, "between_eV": [9.927, 10.47], "found": "where the spare energy vanishes, by interpolation", "the_N_leaves_just_above_it_as": "N", "ratio_to_the_frozen_removal_energy": 1.12}, "the_kicked_atoms": {"about": "In r²SCAN, before the kick. Bonds are judged by distance, up to 1.25 times the covalent radii's sum, but none is counted between a compound's cations, and only one for an H on a non-metal. Bader's charges scatter by about 0.1 e between like atoms.", "kicked_mass_Da": 14.0, "depth_of_the_N_under_the_highest_atom_Å": 0.0, "bonds_to_the_rest_Å": {"N–Al": [1.76, 1.82, 1.82]}, "Bader_charges_e": {"the_kicked_N": -2.31, "mean_of_the_atoms_that_hold_it": {"Al": 2.37}}, "the_slab's_gap_on_these_k_points_eV": 3.16}, "frozen_removal_energy": {"about": "The energy to take the kicked atoms far away with every atom frozen, theirs and the slab's, as single points on the r²SCAN structure. The slab and the free atoms are each neutral, and each the lowest that a few starting spins led to. The other methods start from r²SCAN's electronic states, and only rVV10 has long-range dispersion. Nothing relaxes, so it's more than a desorption energy.", "eV": {"r²SCAN": 8.98, "r²SCAN+rVV10": 9.05, "PBEsol": 9.28, "RPBE": 8.42, "HSE06": 8.84}, "the_methods": "agree that it costs energy", "spread_eV": 0.86, "spread_%_of_r²SCAN's": 9.6, "moments_in_r²SCAN_μB": {"free N": 3, "the slab that is left": 1.0}}, "trials_in_r²SCAN": [{"kick_eV": 9.927, "outcome": "N comes clear, but would fall back", "after_fs": 109, "steps_calculated": 57, "highest_rise_Å": 3.61, "kinetic_energy_along_the_normal_eV": 0.08, "binding_that_remains_eV": 0.16, "spare_eV": -0.12, "gained_by_changes_of_spin_state_eV": 0.01, "drift_of_the_total_energy_%_of_the_kick": 0.4}, {"kick_eV": 10.47, "outcome": "N leaves", "after_fs": 64, "steps_calculated": 45, "highest_rise_Å": 3.39, "kinetic_energy_along_the_normal_eV": 0.73, "binding_that_remains_eV": 0.15, "spare_eV": 0.54, "gained_by_changes_of_spin_state_eV": 0.04, "drift_of_the_total_energy_%_of_the_kick": 0.4}, {"kick_eV": 14.2, "outcome": "N leaves", "after_fs": 38, "steps_calculated": 45, "highest_rise_Å": 3.44, "kinetic_energy_along_the_normal_eV": 4.14, "binding_that_remains_eV": 0.12, "spare_eV": 3.99, "gained_by_changes_of_spin_state_eV": 0.15, "drift_of_the_total_energy_%_of_the_kick": 0.3}], "the_slowest_flight_that_left": {"about": "In r²SCAN, after the kick of 10.47 eV. The rise, the kinetic energy and the pull are along the normal, for the centre of mass of the kicked atoms with any ligands that hung on them, less any that have broken away. Their moment is that within the PAW spheres, which hold only part of it.", "columns": ["fs", "rise_Å", "kinetic_energy_eV", "the_cell's_potential_energy_eV", "pull_back_eV_per_Å", "moment_μB"], "rows": [[5.4, 0.57, 7.2, 1.91, 4.55, 0.0], [10.84, 1.06, 4.54, 4.94, 5.89, 0.0], [18.17, 1.54, 2.4, 7.15, 1.84, 1.21], [27.54, 2.03, 1.59, 8.06, 1.4, 1.48], [38.91, 2.51, 1.08, 8.69, 0.74, 1.68], [54.6, 3.07, 0.81, 8.9, 0.31, 1.82]], "hardest_pull_eV_per_Å": 5.89, "at_a_rise_of_Å": 1.06, "as_N_comes_clear": {"angle_from_the_normal_deg": 27, "kinetic_energy_of_its_sideways_motion_eV": 0.2, "kinetic_energy_of_the_slab_eV": 0.6, "largest_move_of_an_atom_of_the_slab_Å": 0.55}}, "least_energy_of_a_particle_that_could_give_the_kick": {"about": "By the kinematics of one elastic head-on collision, from the r²SCAN threshold. They hold only for one direct hit from behind the atom, as by an electron that has crossed a thin foil, and aren't thresholds for a plasma's ions.", "an_ion_eV": {"He": 14.5, "Ne": 10.4, "Ar": 13.0, "Kr": 20.4, "Xe": 28.8}, "an_electron_keV": 60.4}, "tests_of_the_method": {"The frozen removal energy in r²SCAN on a shifted 2×2 mesh": {"eV": 9.04, "difference_eV": 0.06, "difference_%": 0.6}, "The whole search in r²SCAN in a cell of twice the area, which may have fewer k-points": {"eV": 10.01, "difference_eV": -0.01, "difference_%": -0.1, "between_eV": [9.744, 10.28], "note": "The kicks that were tried don't resolve this difference."}}, "structure": {"about": "In Å, with atoms counted from 0.", "cell": [[10.556, 0.0, 0.0], [-4.685, 8.773, 0.0], [0.0, 0.0, 22.9]], "symbols": ["Al", "Al", "Al", "Al", "Al", "Al", "N", "N", "N", "N", "N", "N", "Al", "Al", "Al", "Al", "Al", "Al", "N", "N", "N", "N", "N", "N", "Al", "Al", "Al", "Al", "Al", "Al", "N", "N", "N", "N", "N", "N", "Al", "Al", "Al", "Al", "Al", "Al", "N", "N", "N", "N", "N", "N", "Al", "Al", "Al", "Al", "Al", "Al", "N", "N", "N", "N", "N", "N", "Al", "Al", "Al", "Al", "Al", "Al", "N", "N", "N", "N", "N", "N", "Al", "Al", "Al", "Al", "Al", "Al", "N", "N", "N", "N", "N", "N", "Al", "Al", "Al", "Al", "Al", "Al", "N", "N", "N", "N", "N", "N"], "positions": [[4.044, 2.313, 2.201], [1.701, 6.699, 2.201], [6.782, 3.775, 2.202], [4.439, 8.161, 2.201], [-1.037, 5.237, 2.201], [1.306, 0.851, 2.201], [3.22, 3.856, 2.0], [0.877, 8.242, 2.0], [5.958, 5.318, 2.0], [8.3, 0.931, 2.001], [-1.861, 6.78, 2.0], [0.482, 2.393, 2.0], [4.313, 5.102, 2.763], [6.656, 0.716, 2.763], [-3.505, 6.564, 2.763], [-1.162, 2.178, 2.763], [-0.767, 8.026, 2.763], [1.576, 3.64, 2.763], [3.419, 6.777, 2.84], [5.762, 2.39, 2.84], [-4.399, 8.239, 2.84], [-2.057, 3.852, 2.84], [3.024, 0.928, 2.84], [0.681, 5.315, 2.84], [5.466, 2.944, 4.681], [3.124, 7.33, 4.68], [-2.352, 4.406, 4.681], [-0.01, 0.019, 4.68], [0.386, 5.868, 4.68], [2.728, 1.482, 4.68], [4.577, 4.608, 4.64], [6.92, 0.221, 4.64], [-3.241, 6.07, 4.64], [-0.898, 1.683, 4.64], [-0.503, 7.532, 4.64], [1.84, 3.146, 4.64], [5.673, 5.851, 5.512], [8.015, 1.465, 5.512], [-2.146, 7.314, 5.512], [0.197, 2.927, 5.512], [5.277, 0.003, 5.512], [2.934, 4.389, 5.512], [4.776, 7.529, 5.535], [7.119, 3.143, 5.536], [1.644, 0.218, 5.535], [-0.699, 4.605, 5.535], [4.381, 1.68, 5.535], [2.038, 6.067, 5.535], [6.844, 3.658, 7.347], [4.501, 8.045, 7.346], [-0.974, 5.121, 7.346], [1.368, 0.734, 7.346], [1.763, 6.583, 7.346], [4.106, 2.196, 7.346], [5.948, 5.335, 7.323], [8.291, 0.949, 7.323], [-1.87, 6.798, 7.322], [0.473, 2.411, 7.322], [0.868, 8.26, 7.322], [3.21, 3.873, 7.323], [-3.524, 6.6, 8.177], [-1.181, 2.213, 8.177], [-0.786, 8.062, 8.177], [1.557, 3.675, 8.177], [6.637, 0.751, 8.177], [4.294, 5.137, 8.177], [-4.412, 8.263, 8.218], [-2.069, 3.876, 8.218], [3.011, 0.952, 8.218], [0.668, 5.339, 8.218], [5.749, 2.414, 8.218], [3.406, 6.801, 8.218], [-2.334, 4.371, 10.095], [-4.676, 8.758, 10.095], [0.404, 5.834, 10.095], [2.746, 1.447, 10.095], [3.142, 7.296, 10.095], [5.485, 2.909, 10.095], [-3.228, 6.045, 10.016], [-0.885, 1.659, 10.016], [-0.49, 7.507, 10.016], [1.853, 3.121, 10.016], [6.933, 0.197, 10.016], [4.591, 4.583, 10.016], [-2.208, 7.43, 10.653], [0.135, 3.044, 10.653], [5.215, 0.119, 10.653], [2.872, 4.506, 10.653], [7.953, 1.581, 10.653], [5.61, 5.968, 10.653], [1.653, 0.201, 10.859], [-0.69, 4.588, 10.859], [4.391, 1.663, 10.859], [2.048, 6.05, 10.859], [7.129, 3.125, 10.859], [4.786, 7.512, 10.858]], "held_atoms": [0, 1, 2, 3, 4, 5, 6, 7, 8, 9, 10, 11, 12, 13, 14, 15, 16, 17, 18, 19, 20, 21, 22, 23, 24, 25, 26, 27, 28, 29, 30, 31, 32, 33, 34, 35, 36, 37, 38, 39, 40, 41, 42, 43, 44, 45, 46, 47], "kicked_atoms": [90], "direction_of_the_kick": [-0.42, 0.043, 0.906], "moves_of_over_0.2_Å_by_the_end_of_the_trial_at_10.47_eV": {"N 80": [-0.18, 0.05, 0.13], "Al 84": [-0.16, 0.14, 0.51], "N 90": [-1.39, -0.46, 3.39]}}, "run_times": ["r²SCAN relaxation in VASP (96 atoms): 232 s on 16 vCPUs (AMD EPYC).", "single point in VASP (r²SCAN), 7 runs (95 to 96 atoms): 63 to 503 s each on 16 vCPUs (AMD EPYC, Intel Xeon).", "single points of a free atom or molecule in VASP, in several spin states (r²SCAN) (1 atoms): 18 s on 16 vCPUs (AMD EPYC).", "a leg of a r²SCAN trajectory in VASP, 4 runs (96 atoms): 347 to 4,550 s each on 16 vCPUs (AMD EPYC).", "r²SCAN relaxation in VASP (192 atoms): 503 s on 32 vCPUs (AMD EPYC).", "a leg of a r²SCAN trajectory in VASP, 5 runs (192 atoms): 1,570 to 4,660 s each on 32 vCPUs (AMD EPYC, Intel Xeon).", "single point in VASP (r²SCAN) (191 atoms): 720 s on 32 vCPUs (AMD EPYC).", "single points in VASP (r²SCAN, r²SCAN+rVV10, PBEsol, RPBE), 2 runs (95 to 96 atoms): 201 to 574 s each on 16 vCPUs (AMD EPYC, Intel Xeon).", "single points of a free atom or molecule in VASP, in several spin states (r²SCAN, r²SCAN+rVV10, PBEsol, RPBE) (1 atoms): 28 s on 16 vCPUs (AMD EPYC).", "r²SCAN single point in VASP, with Bader's charges by critic2 (96 atoms): 118 s on 16 vCPUs (Intel Xeon).", "single points in VASP (r²SCAN, HSE06), 2 runs (95 to 96 atoms): 364 to 699 s each on 16 vCPUs (AMD EPYC).", "single points of a free atom or molecule in VASP, in several spin states (r²SCAN, HSE06) (1 atoms): 52 s on 16 vCPUs (AMD EPYC)."]}